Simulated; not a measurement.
{"formula": "Au4Sb2Te3", "space_group": "C2/m", "property": "Mössbauer parameters", "of": {"nucleus": "121Sb"}, "method": {"name": "r²SCAN+rVV10", "program": "dft", "known_error": "In our tests its isomer shifts missed 16 measured ones by 0.5 mm/s on average, and its quadrupole couplings missed 83 measured ones of various elements, three of them Sb's, by 10% in the median."}, "notes": ["The parameters are for atoms at rest. Velocities are for the γ ray of 37.13 keV. The coupling is eQVzz, for the ground level's tabulated quadrupole moment Q of −543 mb (Stone, IAEA, INDC(NDS)-0833, 2021).", "The isomer shift is against InSb, from the density at the nucleus by a straight line that is fitted to the measured shifts of 16 sites. In our tests that line put InSb itself at +0.47 mm/s, and not at zero. How well it ranks similar crystals hasn't been tested.", "Spin–orbit coupling is left out, which can move the gradients at and beside Au, Sb and Te. In our tests it moved some heavy elements' by next to nothing, and Bi's in Bi₂Se₃ by over half."], "structure": {"cell": {"a": 12.267, "b": 4.128, "c": 9.556, "beta": 116.52}, "sites": [["Au", "4i", 0.105, 0, 0.3383], ["Au", "4i", 0.3274, 0, 0.9901], ["Sb", "4i", 0.2437, 0, 0.6667], ["Te", "2a", 0, 0, 0], ["Te", "4i", 0.4377, 0, 0.3108]], "relaxed_in": "r²SCAN+rVV10", "starting_structure": "a calculated one from the Alexandria database"}, "values": {"sites": {"Sb": {"isomer_shift_mm_per_s": -2.51, "quadrupole_coupling_mm_per_s": 4.75, "Vzz_1e21_V_per_m2": -10.8, "asymmetry": 0.28, "Vzz_axis": "towards a neighbouring Au"}}}, "ground_state": {"method": "r²SCAN+rVV10", "program": "dft", "energy_above_hull_meV_per_atom": 75, "magnetic_order": "none"}, "notes_on_the_results": {"notes": ["By Löwdin's projections, Sb's valence shell holds 1.85 s and 3.25 p electrons, of which the p orbital along the axis of Vzz holds 1.18 electrons, and the two across it 1.04 each on average. These counts move charge from anions to cations, so they compare only between sites with like neighbours, and to about 0.03 electron. In our tests an imbalance of under 0.2 electron followed the gradient poorly. In a few test crystals an s electron was worth about −19 mm/s of shift, and a p electron +1."]}, "run_times": {"this_property": ["r²SCAN+rVV10 single point with electric field gradients, 2 runs (9 atoms): 24 s (972 k-points) and 36 s (1,920 k-points) on 16 vCPUs (AMD EPYC).", "r²SCAN+rVV10 single point (9 atoms, 432 k-points): 21 s on 16 vCPUs (AMD EPYC).", "Together these used 22 vCPU-minutes."]}}